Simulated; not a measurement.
{"formula": "C6H18Si2Te", "space_group": "C2/c", "property": "refractive index and optical absorption", "method": {"name": "r²SCAN+rVV10 by independent particles, moved to HSE06's gap, without excitons, local fields, phonons or spin–orbit coupling", "program": "dft", "known_error": "In our tests on three crystals of molecules or rare-gas atoms the refractive index was 6 to 9% too high, partly because their relaxed cells are denser than the measured ones."}, "notes": ["If p, d or f levels of Te form a band edge, spin–orbit coupling mixes them, which can shrink the spread between polarisations.", "The onsets rest on HSE06's gap, which is too narrow in such crystals, and leave out excitons, which lower a real edge and so take back much of that error, or reverse it. In our two tests, that gap lay 0.3 and 0.4 eV above the measured edge of absorption.", "The remaining notes are on the crystal's structure and ground state.", "In a crystal of molecules, the gap in r²SCAN+rVV10 was typically 35 to 45% narrower than by G₀W₀ in our tests."], "structure": {"cell": {"a": 9.446, "b": 10.891, "c": 11.594, "beta": 103.93}, "sites": [["Si", "8f", 0.1883, 0.1157, 0.2099], ["C", "8f", 0.1033, 0.2432, 0.1092], ["C", "8f", 0.2025, 0.3236, 0.6455], ["C", "8f", 0.1943, 0.4795, 0.8637], ["H", "8f", 0.0259, 0.2973, 0.1445], ["H", "8f", 0.0461, 0.2071, 0.0226], ["H", "8f", 0.1195, 0.2599, 0.6612], ["H", "8f", 0.105, 0.4238, 0.8807], ["H", "8f", 0.1475, 0.3979, 0.5888], ["H", "8f", 0.147, 0.4431, 0.3076], ["H", "8f", 0.1894, 0.3054, 0.0961], ["H", "8f", 0.2422, 0.0152, 0.5516], ["H", "8f", 0.2296, 0.2257, 0.403], ["Te", "4e", 0, 0.9674, 0.25]], "relaxed_in": "r²SCAN+rVV10", "starting_structure": "a calculated one from the Materials Project"}, "values": {"refractive_index_at_long_wavelengths": 1.7, "electronic_permittivity": 2.9, "refractive_index_at_589_nm": 1.73, "refractive_index_at_589_nm_by_polarisation": {"at 28° from c": 1.67, "along b": 1.74, "at 14° from a": 1.79}, "birefringence_at_long_wavelengths": 0.108, "birefringence_at_589_nm": 0.12, "abbe_number": 31, "onset_of_direct_absorption_at_1_per_μm_eV": 5.13, "onset_above_band_gap_eV": 0.21, "onset_of_direct_absorption_at_10_per_μm_eV": 6.08, "direct_absorption_at_589_nm_per_μm": 0, "efficiency_of_an_ideal_solar_cell_0.5_μm_thick_by_direct_absorption_percent": 0.0}, "ground_state": {"method": "r²SCAN+rVV10", "program": "dft", "energy_above_hull_meV_per_atom": 28, "magnetic_order": "none"}, "notes_on_the_results": {"notes": ["Every transition is moved up by 0.66 eV, which makes the least direct gap 5.13 eV, as in HSE06. The band gap in HSE06 is 4.92 eV, and without phonons nothing is absorbed between the two.", "The transition across r²SCAN+rVV10's least direct gap, at Γ, is allowed: its Kane energy 2|p|²/m is 1.14 eV, as a mean over polarisations.", "Some polarisation reaches 1 per μm at 5.13 eV, and at 5.28 eV all of them do, a spread of 0.16 eV. The first polarisation lies at 36° from c and the last at 24° from a, 89° apart.", "Up to 12 eV, the mean ε₂, smoothed by 0.1 eV, has a peak of 5.4 at 7.5 eV."]}, "run_times": {"this_property": ["HSE06 single point with band energies (54 atoms, 12 k-points, bands at 4 k-points): 31 s on 16 vCPUs (Intel Xeon).", "r²SCAN+rVV10 single point with independent-particle optics (54 atoms, 30 k-points, 202 bands, k·p interpolation between the k-points): 64 s on 16 vCPUs (Intel Xeon).", "r²SCAN+rVV10 single point with independent-particle optics (54 atoms, 30 k-points, 1 k-point for the optics, 84 empty bands): 32 s on 16 vCPUs (Intel Xeon).", "Together these used 34 vCPU-minutes."]}}